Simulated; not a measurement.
{"formula": "TiTa4Fe5", "space_group": "P4/mmm", "property": "magnetocrystalline anisotropy and orbital moments", "method": {"name": "r²SCAN with spin–orbit coupling, in the projected form, by second variation, summed by tetrahedra", "program": "dft", "known_error": "On 20 ferromagnetic metals in our tests, given their measured structures and orders, it had the measured easy direction for 16 and the anisotropy constant within a factor of two for 10, but another order can reverse its sign. r²SCAN has no unique form for spins that can tilt. On 60 random magnets with small cells, in the DFT code but with smearing, older PAW data and coarser k-meshes, the spin–orbit part in its multicollinear form, which we trust less, differed from the projected form's by a median of 21%, and had the other sign for 6. In the projected form, second variation came within 10% of self-consistent runs for 56 of the 58 of those that had both."}, "notes": ["With so heavy an element, second variation can be a third off a self-consistent result.", "The anisotropy is for 0 K, and includes the dipolar energy. We haven't tested the orbital moments against measurements.", "An element's sites are numbered as they come in the structure.", "The remaining notes are on the crystal's structure and ground state.", "r²SCAN puts the magnetic metals Cr, Fe and Co too low in energy beside many of their compounds, so one that has been made can seem unstable, most of all where that element is among its competing phases.", "r²SCAN can give a metal moments that are too large, or that the real one lacks, and can choose the wrong order."], "caution": "Some of these results are doubtful; see the notes after them.", "structure": {"cell": {"a": 3.046, "c": 15.234}, "sites": [["Ti", "1a", 0, 0, 0], ["Ta", "2g", 0, 0, 0.1965], ["Ta", "2g", 0, 0, 0.3988], ["Fe", "1d", 0.5, 0.5, 0.5], ["Fe", "2h", 0.5, 0.5, 0.0983], ["Fe", "2h", 0.5, 0.5, 0.2983]], "relaxed_in": "r²SCAN", "starting_structure": "a calculated one from the Alexandria database"}, "values": {"anisotropy_constant_MJ_per_m3": 0.039, "anisotropy_energy_meV_per_magnetic_atom": 0.0069, "easy_axis": "c", "direction_is_clear_of_the_k_point_error": false, "spin_magnetisation_T": 0.33, "orbital_moments_μB": {"spins along c": {"Ti": -0.007, "Ta1": -0.019, "Ta2": -0.002, "Fe1": 0.043, "Fe2": 0.033, "Fe3": 0.043}, "spins along [110]": {"Ti": -0.025, "Ta1": -0.009, "Ta2": -0.003, "Fe1": 0.043, "Fe2": 0.034, "Fe3": 0.042}}}, "ground_state": {"method": "r²SCAN", "program": "dft", "energy_above_hull_meV_per_atom": 43, "magnetic_order": "ferrimagnetic"}, "notes_on_the_results": {"notes": ["Spin–orbit coupling is added to the collinear state by second variation. In r²SCAN the spin moments within atomic spheres are Ti −0.68, Ta1 −0.35, Ta2 −0.30, Fe1 1.56, Fe2 1.50, Fe3 1.55 μB. The magnetic atoms are taken to be those of Fe1, Fe2 and Fe3.", "The easy axis comes out as c. Spins at right angles to it, along [110], cost 0.0069 meV per magnetic atom more, so K = 0.039 MJ/m³, to within about 0.211 from the k-points and how they are summed. K is too near its error, so which direction is easier isn't settled.", "In meV per magnetic atom, the energy along [110] less that along c is made of −0.0078 from spin–orbit coupling in second variation with smearing, +0.0150 from removing the smearing and −0.0002 from the dipolar fields between the atoms (without a sample's shape). Half the change in each element's spin–orbit energy is Ti −0.0038, Ta −0.0043, Fe −0.0052. That splits what two elements cause together equally between them, and would add up to the first part if second order were exact. Here the shares add up to −0.0132, which is far from it, so they are at best a rough guide to which element causes the anisotropy.", "Orbital moments are means over a site's atoms, projected on orthogonalised (Löwdin) atomic orbitals, in second variation, and positive where parallel to the atom's spin.", "The anisotropy field 2|K|/M would be 0.297 T and the hardness 0.67, but no field, magnetic hardness or energy product is given as a value, since K's sign isn't settled.", "The dipolar part is summed over the spin density of the run without spin–orbit coupling. It leaves out each atom's field on itself, taking an atom to be all the points that lie nearest to it.", "In its projected form, r²SCAN sees the spin density only along the direction that is being tested, so a tilt of the spins away from that direction has no exchange field.", "By the DFT code's own check, second variation's spin–orbit part may be off even in sign, through terms of higher order in the coupling or too coarse a k-mesh.", "The finest k-mesh has 7,776 points. The directions' energies are summed on it by tetrahedra, which have no smearing but converge more slowly with the k-mesh. The density, the spin and orbital moments and the elements' shares have a Gaussian smearing of 0.1 eV. The PAW data and the cutoff, of 561 eV, are the defaults of the DFT code."]}, "run_times": {"this_property": ["r²SCAN single point (10 atoms, 288 k-points, spin-polarised): 43 s on 4 vCPUs (Intel Xeon).", "NumPy and SciPy, dipolar sum over the spin density: 7 s on 4 vCPUs (Intel Xeon).", "r²SCAN single point with force-theorem magnetic anisotropy, continued from the converged state, 2 runs (10 atoms, 288 k-points, spin-polarised): 7.0 min (2,304-point k-mesh for the non-self-consistent bands) and 16 min (7,776-point k-mesh for the non-self-consistent bands) on 4 vCPUs (Intel Xeon).", "Together these used 95 vCPU-minutes."]}}